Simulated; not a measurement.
{"formula": "Rb2Na2SiO4", "space_group": "Pbca", "property": "Bader charges", "method": {"name": "r²SCAN, with Bader's analysis of the density", "program": "our DFT code", "known_error": "In our tests on over 100 crystals, our DFT code's and VASP's mean charges of an element differed by 0.01 e in the median, and by about 0.3 e at most, in perchlorates, where our DFT code's match a calculation with all the electrons."}, "notes": ["A Bader charge is not an oxidation state: in a salt it's usually smaller, and in an alloy it also counts how the atoms share the space.", "Our own script averages the atoms' charges, and gives any maximum of the density on a bond between two like atoms of a non-metal or metalloid to those atoms.", "The remaining notes are on the crystal's structure and ground state.", "The gap in r²SCAN is typically 20 to 30% too narrow, by our tests."], "values": {"mean_charges_e": {"Rb": 0.82, "Na": 0.87, "Si": 3.27, "O": -1.66}, "mean_basin_volumes_Å3": {"Rb": 25.1, "Na": 9.1, "Si": 2.9, "O": 18.8}}, "structure": {"cell": {"a": 9.782, "b": 10.899, "c": 11.12}, "sites": [["Rb", "8c", 0.1408, 0.1501, 0.1348], ["Rb", "8c", 0.2022, 0.0626, 0.4639], ["Na", "8c", 0.033, 0.7484, 0.0937], ["Na", "8c", 0.0915, 0.0493, 0.7456], ["Si", "8c", 0.1578, 0.6961, 0.8172], ["O", "8c", 0.0394, 0.6483, 0.9117], ["O", "8c", 0.1212, 0.6624, 0.2733], ["O", "8c", 0.1581, 0.6061, 0.6971], ["O", "8c", 0.1895, 0.1905, 0.8793]], "relaxed_in": "r²SCAN", "starting_structure": "a calculated one from the Materials Project"}, "ground_state": {"method": "r²SCAN", "program": "our DFT code", "energy_above_hull_meV_per_atom": 0, "magnetic_order": "none"}, "run_times": {"this_property": ["Our DFT code, r²SCAN single point with Bader charges (72 atoms, 36 k-points): 70 s on 16 vCPUs (Intel Xeon)."]}}